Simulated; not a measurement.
{"formula": "TlAgPuTe3", "space_group": "Cmcm", "property": "orbital make-up of the electronic states", "method": {"name": "r²SCAN+rVV10, with Löwdin's projections of the states", "program": "our DFT code", "known_error": "In our tests on 61 crystals, our DFT code and VASP agreed within 0.05 eV on a centre and 1 point on a share nine times in ten, but another choice of orbitals often changes a share by 10 to 60% of itself, and typically moves a centre by 0.1 eV, or by 0.3 for an early metal's d and 0.7 for a metal's p."}, "notes": ["Our DFT code projects the states on free atoms' orbitals, made orthogonal by Löwdin's method, and our own script averages over energy, so counts and shares are approximate.", "A shell's centre is the mean energy of the middle 80% of its filled states, over all its element's atoms, and its marks are the means around their 10% and 90% points. Its count includes its share of the bonds, so a formally empty shell has one too.", "In reality the 5f states of Pu are much changed by spin–orbit coupling and by correlation, which are left out, so their figures are only a rough guide.", "The shares of the highest filled and the lowest empty state are means over any states that are degenerate with them. Those within 0.3 eV can differ, since a flatter band nearby can outweigh that state.", "The rest of the states lies in shells that aren't named, such as most elements' outer s, or in no orbital, as between the atoms. Most metals' empty p shells aren't projected on, so their neighbours' counts and shares take in part of that weight.", "The d shell of Pu is wide enough to take in part of the neighbours' states, so its weight in the filled states can be too high.", "These states are calculated without spin–orbit coupling, which would split Te 5p and Tl 6p.", "The remaining notes are on the crystal's structure and ground state.", "A partly filled 5f shell has several states in r²SCAN, and a calculation can end in one that is up to 0.1 eV per atom above the lowest, with another gap and another ranking of the magnetic orders.", "r²SCAN+rVV10 can choose the wrong magnetic order, or give one to a crystal that really has none."], "caution": "The crystal's structure or ground state is in some doubt; see the notes after the results.", "values": {"filled_shells": {"Tl 6s": {"electrons_per_atom": 1.9, "centre_eV": -4.63, "lower_mark_eV": -5.7, "upper_mark_eV": -1.2}, "Tl 6p": {"electrons_per_atom": 1.1, "centre_eV": null, "lower_mark_eV": null, "upper_mark_eV": -0.9}, "Ag 4d": {"electrons_per_atom": 9.8, "centre_eV": -4.13, "lower_mark_eV": -4.6, "upper_mark_eV": -2.5}, "Pu 6d": {"electrons_per_atom": 2.5, "centre_eV": null, "lower_mark_eV": null, "upper_mark_eV": -0.8}, "Pu 5f": {"electrons_per_atom": 5.2, "centre_eV": -1.25, "lower_mark_eV": -1.9, "upper_mark_eV": -0.3}, "Te 5s": {"electrons_per_atom": 1.7, "centre_eV": -10.45, "lower_mark_eV": -11.1, "upper_mark_eV": -7.7}, "Te 5p": {"electrons_per_atom": 4.3, "centre_eV": -1.84, "lower_mark_eV": -4.2, "upper_mark_eV": -0.4}}, "shares_within_0.3_eV_of_the_valence_band_top_percent": {"Te 5p": 50, "Pu 5f": 35, "Ag 4d": 5, "Pu 6d": 3, "Tl 6s": 3, "Tl 6p": 1, "the rest": 2}, "shares_within_0.3_eV_of_the_conduction_band_bottom_percent": {"Pu 5f": 77, "Te 5p": 16, "Pu 6d": 2, "Ag 4d": 1, "Tl 6p": 1, "Tl 6s": 1, "the rest": 1}, "shares_of_the_highest_filled_state_percent": {"Pu 5f": 44, "Te 5p": 41, "Tl 6s": 6, "Ag 4d": 5, "Pu 6d": 3, "Tl 6p": 1, "Te 5s": 1, "the rest": 1}, "shares_of_the_lowest_empty_state_percent": {"Pu 5f": 95, "Te 5p": 1, "Tl 6p": 1, "Pu 6d": 1, "Ag 4d": 1}}, "structure": {"cell": {"a": 4.422, "b": 14.91, "c": 11.4}, "sites": [["Tl", "4c", 0, 0.2415, 0.25], ["Ag", "4c", 0, 0.5372, 0.25], ["Pu", "4a", 0, 0, 0], ["Te", "4c", 0, 0.9215, 0.25], ["Te", "8f", 0, 0.3612, 0.5473]], "relaxed_in": "r²SCAN+rVV10", "starting_structure": "a calculated one from the Alexandria database"}, "ground_state": {"method": "r²SCAN+rVV10", "program": "our DFT code", "energy_above_hull_meV_per_atom": 22, "magnetic_order": "antiferromagnetic"}, "notes_on_the_results": {"notes": ["Part of Tl 6p lies far down, among the s bands, which pull its lower mark down to −10.6 eV, and can pull its centre too, which comes out at −3.53 eV, so neither is given as a value.", "Part of Pu 6d lies far down, among the s bands, which pull its lower mark down to −10.5 eV, and can pull its centre too, which comes out at −3.35 eV, so neither is given as a value.", "Energies are from the valence-band top, and states are counted down to −12 eV, or −17 for Tl 6s, Tl 6p, Pu 6d, Te 5s and Te 5p. A shell may have gaps between its marks, so its centre is a mean and needn't be a level. Weight in a distant band can pull a mark far out, and the centre too.", "The remaining notes are on the crystal's structure and ground state.", "The ground state's moments on plutonium are the spins alone, without the orbital moments that spin–orbit coupling brings. The real moments on plutonium, and their order, may be quite different, or they may vanish.", "In its magnetic order, a distortion strains the crystal by up to 0.3% and shifts atoms by up to 0.07 Å, which is averaged out in the structure that is given.", "The ground state's band edges weren't searched for again with spin–orbit coupling, so its gap with that may be too wide.", "In r²SCAN+rVV10, a gap as narrow as this crystal's is often half the real one, or less."]}, "run_times": {"this_property": ["Our DFT code, r²SCAN+rVV10 single point with density of states (24 atoms, 48 k-points, 280-point k-mesh for the density of states, spin-polarised): 12 min on 16 vCPUs (Intel Xeon)."]}}